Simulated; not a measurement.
{"formula": "Ba2ScAsO6", "space_group": "Fm-3m", "property": "lattice thermal conductivity", "of": {"temperature_K": 600}, "method": {"name": "the phonons' Boltzmann equation with three-phonon, four-phonon and isotope scattering, and wave-like tunnelling between branches, on forces from r²SCAN", "program": "The DFT code, phono3py 4.13 and FourPhonon 1.3, with our own scripts for the force constants", "known_error": "In our test of r²SCAN near 300 K on 7 crystals with such strongly damped phonons, it was typically a factor of 1.4 from the measured value, and mostly too low."}, "notes": ["The crystal is taken as perfectly ordered, and any mixing of its elements on one kind of site, as in a solid solution, would usually lower the conductivity, and greatly if their masses differ widely.", "The conductivity is a mean over directions, for the perfect lattice as it is at 0 K, whether or not that survives to this temperature.", "The force constants were fitted to the forces in 52 randomly displaced supercells, with Born charges found by perturbation theory with r²SCAN.", "The strongest bonds set the cubic forces' share, which says little of a loosely held atom.", "The carriers' medians are weighted by the heat that each mode carries, and that of the free path needn't be the product of the other two. These medians follow whichever modes still carry the heat, so more scattering can raise them.", "Branches are counted from the lowest at each wavevector.", "The phonons' mesh has 729 wavevectors, and a listed mode's share of the heat is that of all its equivalent wavevectors together. The modes nearest Γ also stand for the longer waves that the mesh misses, so their shares, and those of the lowest frequencies, depend on the mesh.", "Tunnelling between branches is in the conductivity, and is left out of the shares of the heat and of the medians.", "Wavevectors q are in the reciprocal axes of the conventional cell.", "The remaining notes are on the crystal's structure and ground state.", "The gap in r²SCAN is typically 20 to 30% too narrow, by our tests."], "caution": "Some of these results are doubtful; see the notes after them.", "structure": {"cell": {"a": 8.005}, "sites": [["Ba", "8c", 0.25, 0.25, 0.25], ["Sc", "4a", 0, 0, 0], ["As", "4b", 0.5, 0.5, 0.5], ["O", "24e", 0.2661, 0, 0]], "relaxed_in": "r²SCAN", "starting_structure": "a calculated one from the Open Quantum Materials Database"}, "values": {"conductivity_W_per_m_K": 4.8, "isotopically_pure_conductivity_W_per_m_K": 4.9, "conductivity_in_100_nm_grains_W_per_m_K": 3.6, "frequency_below_which_heat_is_carried_in_100_nm_grains_cm-1": {"50%": 86, "90%": 278}, "percent_of_heat_by_the_lowest_three_branches_in_100_nm_grains": 70, "lattice_thermal_diffusivity_mm2_per_s": 1.6, "isochoric_heat_capacity_MJ_per_m3_K": 3.04, "heat_carriers": {"median_free_path_nm": 31, "median_speed_km_per_s": 3.5, "median_lifetime_ps": 8.2, "percent_of_heat_capacity_that_carries_half_the_heat": 0.67}, "frequency_below_which_heat_is_carried_cm-1": {"50%": 73, "90%": 216}, "percent_of_heat_by_frequency_cm-1": {"0 to 50": 16, "50 to 100": 56, "100 to 150": 11, "150 to 200": 5, "200 to 250": 5, "250 to 300": 2, "300 to 350": 1, "over 350": 5}, "percent_of_heat_by_branch": {"1": 21, "2": 27, "3": 30, "4": 1, "5": 1, "6": 2, "7 to 30": 18}, "modes_that_carry_the_most_heat": [{"branch": 3, "at": "q = (1/9, 1/9, 1/9)", "equivalent_wavevectors": 8, "frequency_cm-1": 56, "speed_km_per_s": 6.7, "lifetime_ps": 20, "percent_of_heat": 12.7}, {"branch": 2, "at": "q = (1/3, 1/9, 1/9)", "equivalent_wavevectors": 24, "frequency_cm-1": 62, "speed_km_per_s": 3.5, "lifetime_ps": 14, "percent_of_heat": 5.2}, {"branch": 2, "at": "q = (2/9, 2/9, 0)", "equivalent_wavevectors": 12, "frequency_cm-1": 55, "speed_km_per_s": 3.8, "lifetime_ps": 20, "percent_of_heat": 5.0}, {"branch": 3, "at": "q = (1/3, 1/9, 1/9)", "equivalent_wavevectors": 24, "frequency_cm-1": 97, "speed_km_per_s": 5.1, "lifetime_ps": 5.9, "percent_of_heat": 4.9}, {"branch": 3, "at": "q = (2/9, 2/9, 0)", "equivalent_wavevectors": 12, "frequency_cm-1": 86, "speed_km_per_s": 5.7, "lifetime_ps": 8.7, "percent_of_heat": 4.7}, {"branch": 2, "at": "q = (2/9, 0, 0)", "equivalent_wavevectors": 6, "frequency_cm-1": 40, "speed_km_per_s": 4.1, "lifetime_ps": 25, "percent_of_heat": 4.2}, {"branch": 1, "at": "q = (2/9, 0, 0)", "equivalent_wavevectors": 6, "frequency_cm-1": 40, "speed_km_per_s": 4.1, "lifetime_ps": 25, "percent_of_heat": 4.2}, {"branch": 3, "at": "q = (2/9, 0, 0)", "equivalent_wavevectors": 6, "frequency_cm-1": 59, "speed_km_per_s": 6.0, "lifetime_ps": 9.4, "percent_of_heat": 3.5}], "heat_capacity_weighted_anharmonic_linewidth_percent_of_frequency": 4.1, "cubic_forces_at_classical_thermal_displacements_percent_of_harmonic": 18, "four_phonon_percent_of_heat_carrying_phonons_scattering": 8, "tunnelling_percent_of_conductivity": 9}, "ground_state": {"method": "r²SCAN", "program": "dft", "energy_above_hull_meV_per_atom": 78, "magnetic_order": "none"}, "notes_on_the_results": {"notes": ["The conductivity would be 8% higher without four-phonon scattering, and unchanged in the relaxation-time approximation.", "Our own correction for the longest sound waves, which phono3py's mesh samples poorly, gives 15% of the conductivity.", "The grains' walls are taken to scatter every phonon. The conductivity in grains includes 0.45 W/(m K) of tunnelling, which was calculated again with the walls' scattering added to the modes' widths.", "Tunnelling isn't calculated again for the mean values without four-phonon scattering and with one isotope of each element, but is held at 0.45 W/(m K).", "By the fitted force constants, the lowest optical mode at Γ is 138 cm⁻¹, with 100% of its kinetic energy on Ba; and the lowest mode of the waves that double the cell, at L, is 107 cm⁻¹, moving the atoms mostly across the wavevector, with 89% of its kinetic energy on Ba. A mode can be low because its atoms are heavy, so these shares needn't show which atom is held most loosely.", "At 600 K its phonons are strongly damped. Heat then also shifts their frequencies, which is left out, and can change the value by a third or more.", "A separate calculation of its harmonic spectrum, by frozen waves, found no imaginary mode at its own wavevectors."]}, "run_times": {"this_property": ["Drawing of randomly displaced supercells: 1 s on 4 vCPUs (AMD EPYC).", "r²SCAN single point, 40 runs: from 11 s (30 atoms, 12 k-points) to 25 s (50 atoms, 2×2×2 k-mesh) on 4 vCPUs (Intel Xeon), summing to 11 min.", "r²SCAN single point, 16 runs (50 atoms): from 4 s (9 k-points) to 14 s (12 k-points) on 16 vCPUs, summing to 2.2 min.", "r²SCAN DFPT permittivity and Born charges with their ground state (10 atoms, 4×4×4 k-mesh, further k-points of its own for the field's response): 11 s on 4 vCPUs (Intel Xeon).", "phono3py and FourPhonon, phonon Boltzmann transport with three-phonon scattering and randomly sampled four-phonon processes, after a fit of force constants to given forces (10 atoms, 729 three-phonon q-points): 40 s on 16 vCPUs (AMD EPYC).", "Together these used 92 vCPU-minutes."]}}